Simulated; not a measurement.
{"formula": "Sr2TeS", "space_group": "P6_3/mmc", "property": "band gap under pressure", "method": {"name": "r²SCAN+rVV10, from cells of slightly less and more volume with the shape and atoms relaxed, at 0 K", "program": "dft", "known_error": "In our tests of r²SCAN on nine mostly stiff crystals without moments, the gap's dE/d ln V was on average 1.0 eV from the measured one and its dE/dP 7 meV per GPa, though a soft crystal's error per GPa can be many times that."}, "notes": ["The slopes leave out spin–orbit coupling, which can change them.", "The remaining notes are on the crystal's structure and ground state.", "The gap in r²SCAN+rVV10 is typically 20 to 30% too narrow, by our tests.", "With spin–orbit coupling a gap in r²SCAN+rVV10 is usually too narrow, so it needn't be nearer the real one than the gap without."], "values": {"gap_slope_with_pressure_meV_per_GPa": -60.1, "gap_slope_with_log_volume_eV": 2.65, "least_direct_gap_slope_with_log_volume_eV": 1.83, "hydrostatic_bulk_modulus_GPa": 44.0}, "structure": {"cell": {"a": 4.447, "c": 14.952}, "sites": [["Sr", "4f", "1/3", "2/3", 0.6119], ["Te", "2c", "1/3", "2/3", 0.25], ["S", "2a", 0, 0, 0]], "relaxed_in": "r²SCAN+rVV10", "starting_structure": "a calculated one from the Alexandria database"}, "ground_state": {"method": "r²SCAN+rVV10", "program": "dft", "energy_above_hull_meV_per_atom": 63, "band_gap_eV": 1.95, "band_gap_with_spin_orbit_eV": 1.71, "magnetic_order": "none"}, "notes_on_the_results": {"notes": ["With 2% less and more volume (steps of 0.02 in ln V), and the shape and atoms relaxed, the pressure changes by +0.92 and −0.84 GPa, which is a bulk modulus of 44.0 GPa. Each 1% of volume changes a by 0.35% and c by 0.31%.", "The r²SCAN+rVV10 gap changes by −53 meV when squeezed and by +53 meV when stretched, so dE/d ln V is 2.65 eV and dE/dP is −60.1 meV per GPa.", "The least direct gap changes by −37 meV when squeezed and by +36 meV when stretched, so its dE/d ln V is 1.83 eV and its dE/dP is −41.6 meV per GPa."]}, "run_times": {"this_property": ["r²SCAN+rVV10 relaxation in a fixed cell, 5 runs (8 atoms, 243 k-points): from 5 s (1 step) to 13 s (3 steps) on 16 vCPUs, summing to 42 s.", "r²SCAN+rVV10 single point with band energies, 3 runs (8 atoms, 50 k-points, bands at 27 k-points): 15 to 17 s each on 4 vCPUs (Intel Xeon), summing to 48 s.", "Together these used 14 vCPU-minutes."]}}